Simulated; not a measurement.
{"formula": "Sr3Ga3Ge2NbO14", "space_group": "P321", "property": "Seebeck coefficient against doping and temperature", "of": {"carriers": "holes"}, "method": {"name": "Boltzmann equation at a constant relaxation time, on HSE06's bands with spin–orbit coupling, as our own script fitted them to its levels and r²SCAN's", "program": "The DFT code and BoltzTraP2 26.3.1"}, "notes": ["BoltzTraP2 interpolated the bands from 71 k-points that symmetry leaves distinct, and misses further points near the edges by about 3 meV.", "Each mass is that of one parabolic band with as many holes and the same conductivity or Seebeck coefficient.", "The values without an axis are for grains of all orientations side by side.", "While one sign of carrier conducts, the coefficient depends on how the relaxation time changes with energy, and not on its length. The second set of values has scattering in proportion to the density of states, which in doped crystals missed measurements by more, nearly always falling short, and sometimes had the wrong sign.", "Doping only moves the Fermi level in the static crystal's bands, which is crude at 10²¹ per cm³. Phonon drag and polarons are left out, and whether the crystal can be so doped or so heated isn't calculated.", "The remaining notes are on the crystal's structure and ground state.", "In a wide-gap oxide of Ti, V, Nb, Ta, Mo or W, the gap in r²SCAN is typically 0 to 15% below the measured edge of absorption, by our tests."], "caution": "Some of these results are doubtful; see the notes after them.", "values": {"net_doping_per_cm3": [1e+18, 1e+19, 1e+20, 1e+21], "seebeck_coefficient_microvolt_per_K": {"300 K": [732, 534, 339, 156], "600 K": [793, 595, 396, 198], "900 K": [822, 624, 425, 226]}, "seebeck_coefficient_with_scattering_by_density_of_states_microvolt_per_K": {"300 K": [619, 421, 232, 98], "600 K": [744, 545, 349, 164], "900 K": [790, 592, 394, 199]}, "seebeck_coefficient_by_axis_microvolt_per_K": {"a": {"300 K": [685, 487, 293, 115], "600 K": [776, 578, 380, 189], "900 K": [830, 632, 434, 241]}, "c": {"300 K": [750, 552, 356, 167], "600 K": [797, 599, 400, 200], "900 K": [820, 622, 423, 222]}}, "conductivity_over_relaxation_time_1e18_per_ohm_m_s": {"300 K": [0.0064, 0.063, 0.62, 5.3], "600 K": [0.0041, 0.041, 0.4, 3.7], "900 K": [0.0029, 0.029, 0.29, 2.7]}, "conductivity_over_relaxation_time_by_axis_1e18_per_ohm_m_s": {"a": {"300 K": [0.0025, 0.025, 0.24, 1.6], "600 K": [0.0012, 0.012, 0.12, 1.0], "900 K": [0.00087, 0.0087, 0.086, 0.79]}, "c": {"300 K": [0.014, 0.14, 1.4, 13], "600 K": [0.0098, 0.098, 0.97, 9.0], "900 K": [0.007, 0.07, 0.69, 6.5]}}, "fermi_level_below_the_valence_band_top_eV": {"300 K": [-0.15, -0.09, -0.03, 0.04], "600 K": [-0.37, -0.25, -0.13, 0.0], "900 K": [-0.61, -0.43, -0.25, -0.06]}, "conductivity_mass_in_electron_masses": {"300 K": [4.4, 4.4, 4.6, 5.3], "600 K": [6.9, 6.9, 7.0, 7.6], "900 K": [9.7, 9.7, 9.8, 10]}, "seebeck_mass_in_electron_masses": {"300 K": [6.4, 6.4, 6.5, 6.5], "600 K": [5.1, 5.1, 5.1, 4.7], "900 K": [4.2, 4.2, 4.2, 4.0]}, "highest_power_factor_over_relaxation_time_1e10_W_per_m_K2_s": {"300 K": 13, "600 K": 14, "900 K": 14}, "doping_at_that_power_factor_per_cm3": {"300 K": 8e+20, "600 K": 1e+21, "900 K": 1e+21}, "seebeck_coefficient_at_that_power_factor_microvolt_per_K": {"300 K": 178, "600 K": 198, "900 K": 226}, "gap_of_these_bands_eV": 5.13}, "structure": {"cell": {"a": 8.39, "c": 5.12}, "sites": [["Sr", "3e", 0.4247, 0, 0], ["Ga", "3f", 0.7519, 0, 0.5], ["Ge", "2d", "1/3", "2/3", 0.4686], ["Nb", "1a", 0, 0, 0], ["O", "2d", "1/3", "2/3", 0.8034], ["O", "6g", 0.0897, 0.2183, 0.7666], ["O", "6g", 0.1587, 0.6951, 0.3201]], "relaxed_in": "r²SCAN", "starting_structure": "a calculated one from the Materials Cloud three-dimensional crystals database, as copied in the data set Massive Atomic Diversity"}, "ground_state": {"method": "r²SCAN", "program": "dft", "energy_above_hull_meV_per_atom": 0, "magnetic_order": "none"}, "notes_on_the_results": {"notes": ["The bands are r²SCAN's, corrected by a fit to HSE06's own levels at 36 k-points. Near the edges the fit misses a point that is left out of it by about 2 meV, on average.", "The bands have a gap of 5.13 eV, against a gap of 4.05 eV in r²SCAN with spin–orbit coupling.", "Within 0.3 eV of their top, the valence bands have maxima at a point near k = (0, 0, 0.35) (2 valleys), at M (one valley, 0.06 eV lower), at A (one valley, in one spin–orbit branch, 0.09 eV lower), at A (one valley, in one spin–orbit branch, 0.11 eV lower) and further off at other points. Here k is in the reciprocal axes of the conventional cell. Valleys with a barrier of under 15 meV between them count as one. Where the coupling parts the spins, a valley that is named for a point may lie beside it.", "The highest power factor is sought among the dopings of 10¹⁷ to 10²¹ per cm³ that give the coefficient the carriers' own sign, and leave the Fermi level within 0.5 eV of the gap. At 600 and 900 K it is still rising at one of those limits."], "on_the_method": {"known_error": "In our only tests with gaps over 1 eV in r²SCAN, on three oxides and TiCoSb, whose gaps reach 2.2 eV, it fell short of all 14 measured coefficients, typically by a third."}}, "run_times": {"this_property": ["r²SCAN+SOC single point with band energies, 6 runs (23 atoms, 36 k-points): from 17 s (bands at 6 k-points) to 1.7 min (bands at 62 k-points) on 16 vCPUs (AMD EPYC), summing to 4.3 min.", "Gaussian-process model of a hybrid's correction to the bands, 3 runs: 1 to 3 s each on 4 vCPUs, summing to 5 s.", "HSE06+SOC single point with band energies, 4 runs (23 atoms, 16 k-points, light settings): from 2.8 min (bands at 6 k-points) to 4.0 min (bands at 9 k-points) on 32 vCPUs (AMD EPYC), summing to 14 min.", "BoltzTraP2, band interpolation and Boltzmann transport (23 atoms, 40 bands, 71 irreducible k-points): 9 s on 4 vCPUs (Intel Xeon).", "BoltzTraP2, band interpolation and search for valleys (23 atoms, 40 bands, 71 irreducible k-points): 2 s on 4 vCPUs (Intel Xeon).", "Together these used 8.8 vCPU-hours."]}}